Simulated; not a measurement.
{"formula": "LaMg4Pd", "space_group": "Pmma", "property": "surface energy and work function", "of": {"face": "(1 0 0)", "terminations": ["Mg, with Mg at 0.54 Å and LaMgPd at 2.19 Å beneath it as cut", "Mg, with LaMgPd at 1.65 Å beneath it as cut"]}, "method": {"name": "r²SCAN on a slab", "program": "dft", "known_error": "In our r²SCAN tests, work functions were 0.2 eV too low on average and up to 0.7 (37 faces of 16 crystals), and five elements' mean surface energies within 21% of measurement; compounds' are untested."}, "notes": ["The surface stress is rough: in our test on one face of a metal, it went from 0.8 to 1.9 N/m with the mesh and the thickness.", "The cut breaks 21.5 Mg–Mg (3.09 to 3.34 Å), 15.4 La–Mg (3.57 to 3.76 Å) and 3.1 Mg–Pd (2.68 Å) bonds per nm², for the two new faces together.", "The slab's two sides differ, so its energy and stress are their means, and any pair of numbers is in the order of the terminations.", "The slab is bare and stoichiometric. A learned potential (PET-OMat) chose its cut and starting positions, from which r²SCAN relaxed it, with its middle held. A reconstruction may have been missed, and no other thickness was tried."], "structure": {"cell": {"a": 8.763, "b": 4.301, "c": 7.567}, "sites": [["La", "2e", 0.25, 0, 0.4032], ["Mg", "2a", 0, 0, 0], ["Mg", "2f", 0.25, 0.5, 0.0416], ["Mg", "4j", 0.0613, 0.5, 0.7033], ["Pd", "2e", 0.25, 0, 0.797]], "relaxed_in": "r²SCAN", "starting_structure": "a calculated one from the Alexandria database", "slab": {"atoms": 24, "thickness_A": 17.5, "surface_cell": {"a": 4.3, "b": 7.57, "gamma": 90.0}}}, "values": {"mean_surface_energy_J_per_m2": 0.98, "work_function_eV": [3.31, 3.4], "mean_tensile_surface_stress_averaged_over_directions_N_per_m": 0.5, "outer_atoms_move_out_from_slab_middle_A": [{"Mg": -0.11}, {"Mg": -0.12}]}, "ground_state": {"method": "r²SCAN", "program": "dft", "energy_above_hull_meV_per_atom": 14, "magnetic_order": "none"}, "notes_on_the_results": {"notes": ["Another cut of this face gives 0.98 J/m², as the mean of its two sides.", "Another cut of this face gives 0.98 J/m²."]}, "run_times": {"this_property": ["The learned potential PET-OMat, first guess at the structure, which DFT may not use (12 atoms): 7 s on 4 vCPUs (Intel Xeon).", "The learned potential PET-OMat, screening and relaxations of candidate slabs, 3 runs (at most 112 atoms): from 39 s (1 face) to 3.8 min (13 faces) on 16 vCPUs, summing to 6.2 min.", "r²SCAN relaxation in a fixed cell, 5 runs (cell with vacuum): from 17 s (24 atoms, 45 k-points, 4 steps) to 75 s (48 atoms, 18 k-points, 5 steps) on 16 vCPUs (AMD EPYC), summing to 3.8 min.", "r²SCAN single point, 8 runs: from 18 s (12 atoms, 780 k-points) to 58 s (48 atoms, 39 k-points, cell with vacuum) on 16 vCPUs (AMD EPYC), summing to 4.2 min.", "r²SCAN single point, 3 runs: from 12 s (12 atoms, 832 k-points) to 74 s (24 atoms, 104 k-points, cell with vacuum) on 16 vCPUs, summing to 1.8 min.", "r²SCAN relaxation in a fixed cell (24 atoms, 45 k-points, cell with vacuum, 4 steps): 54 s on 16 vCPUs (Intel Xeon).", "Together these used 4.5 vCPU-hours.", "These runs were for 6 cuts of its faces together."]}}